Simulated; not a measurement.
{"formula": "BaGd2S4", "space_group": "Pnma", "property": "band gap and magnetic moments under pressure", "method": {"name": "r²SCAN+rVV10, from cells of slightly less and more volume with the shape and atoms relaxed, at 0 K", "program": "dft", "known_error": "In our tests of r²SCAN on nine mostly stiff crystals without moments, the gap's dE/d ln V was on average 1.0 eV from the measured one and its dE/dP 7 meV per GPa, though a soft crystal's error per GPa can be many times that, and those tests say nothing of a magnet's slopes."}, "notes": ["The remaining notes are on the crystal's structure and ground state.", "The gap in r²SCAN+rVV10 is typically 20 to 30% too narrow, by our tests.", "r²SCAN+rVV10 can choose the wrong magnetic order, or give one to a crystal that really has none."], "caution": "The crystal's structure or ground state is in some doubt; see the notes after the results.", "values": {"gap_slope_with_pressure_meV_per_GPa": -45.5, "gap_slope_with_log_volume_eV": 2.72, "least_direct_gap_slope_with_log_volume_eV": 2.72, "log_moment_slope_with_log_volume": 0.01, "hydrostatic_bulk_modulus_GPa": 59.7}, "structure": {"cell": {"a": 12.236, "b": 4.077, "c": 14.593}, "sites": [["Ba", "4c", 0.2442, 0.25, 0.1605], ["Gd", "4c", 0.0717, 0.25, 0.3919], ["Gd", "4c", 0.0777, 0.25, 0.8972], ["S", "4c", 0.0798, 0.25, 0.5786], ["S", "4c", 0.2908, 0.25, 0.8318], ["S", "4c", 0.3725, 0.25, 0.5224], ["S", "4c", 0.4804, 0.25, 0.2827]], "relaxed_in": "r²SCAN+rVV10", "starting_structure": "a calculated one from the Materials Project"}, "ground_state": {"method": "r²SCAN+rVV10", "program": "dft", "energy_above_hull_meV_per_atom": 0, "band_gap_eV": 2.07, "magnetic_order": "antiferromagnetic", "kind_of_order_is_decided_in_this_method": false}, "notes_on_the_results": {"notes": ["With 2% less and more volume (steps of 0.02 in ln V), and the shape and atoms relaxed, in the same magnetic order, the pressure changes by +1.22 and −1.17 GPa, which is a bulk modulus of 59.7 GPa. Each 1% of volume changes a by 0.50%, b by 0.22% and c by 0.28%.", "The r²SCAN+rVV10 gap changes by −57 meV when squeezed and by +52 meV when stretched, so dE/d ln V is 2.72 eV and dE/dP is −45.5 meV per GPa.", "The gap stays direct, so the least direct gap has nearly the same slope.", "The integral of the spin density's size, which is 2.04 μB per atom, changes by −0.02% when squeezed and by +0.02% when stretched, so d ln m/d ln V is 0.01.", "The remaining notes are on the crystal's structure and ground state.", "The magnetic order is undecided, since the lowest states are too close to rank with confidence.", "The gap depends on the order: in r²SCAN+rVV10 and on the same k-points, another state, with a net moment of 3.5 μB per formula unit, has a gap that is 0.06 eV narrower."]}, "run_times": {"this_property": ["r²SCAN+rVV10 relaxation in a fixed cell, 8 runs (28 atoms, 81 k-points, spin-polarised): from 51 s (1 step) to 3.2 min (4 steps) on 16 vCPUs (AMD EPYC), summing to 18 min.", "r²SCAN+rVV10 single point with band energies, 3 runs (28 atoms, 81 k-points, bands at 21 k-points, spin-polarised): 37 to 77 s each on 16 vCPUs (AMD EPYC), summing to 2.9 min.", "Together these used 5.7 vCPU-hours."]}}